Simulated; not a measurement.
{"formula": "LiPuF6", "space_group": "R-3", "property": "magnetic ground state among collinear orders", "method": {"name": "r²SCAN", "program": "dft", "known_error": "On compounds of Ce, Yb and the actinides in our tests, it told rightly whether a magnet has a net moment or is an antiferromagnet in 29 of 41, and gave moments to 30 of 43 that have no magnetic order."}, "notes": ["The moments are spins alone, and a site's is that within a sphere whose radius is about 0.4 of its atom's shortest bond.", "The values with spin–orbit coupling rest on a further run, with no atom moved and the spins started along c. All the others leave it out. A small change in an actinide's spin doesn't show that the coupling matters little.", "A partly filled 5f shell has several states in r²SCAN, and a calculation can end in one that is up to 0.1 eV per atom above the lowest, with another gap and another ranking of the magnetic orders.", "The moments on plutonium are the spins alone, without the orbital moment, which opposes the spin and is usually as large or larger. The real moments on plutonium, and their order, may be quite different, or they may vanish.", "r²SCAN puts the filled 5f levels of plutonium too high and the empty ones too low, so the real gap may be much wider than r²SCAN's, as it was by 1.5 to 2 eV in our tests of three dioxides."], "caution": "Some of these results are doubtful; see the notes after them.", "structure": {"cell": {"a": 5.173, "c": 14.265}, "sites": [["Li", "3a", 0, 0, 0], ["Pu", "3b", 0, 0, 0.5], ["F", "18f", 0.007, 0.3664, 0.7494]], "relaxed_in": "r²SCAN", "starting_structure": "a calculated one from the Alexandria database"}, "values": {"magnetic_order": "ferromagnetic", "kind_of_order_is_decided_in_this_method": false, "net_moment_μB_per_formula_unit": 3.0, "magnetisation_T": 0.32, "site_moments_μB": {"Pu": 2.66}, "with_spin_orbit": {"sizes_of_spin_moments_μB": {"Pu": 2.49}, "net_spin_moment_μB_per_formula_unit": 2.84}, "without_it_on_the_same_k_points": {"sizes_of_spin_moments_μB": {"Pu": 2.66}, "net_spin_moment_μB_per_formula_unit": 3.0}, "list_of_orders": [{"order": "spins opposed in 2/3 of the Pu–Pu pairs at 5.16 Å and 1/3 at 5.65 Å", "energy_meV_per_magnetic_atom": -506}, {"order": "spins opposed in 2/3 of the Pu–Pu pairs at 5.16 Å and 2/3 at 5.65 Å", "energy_meV_per_magnetic_atom": -506}, {"order": "parallel spins", "energy_meV_per_magnetic_atom": 0}, {"order": "spins opposed in none of the Pu–Pu pairs at 5.16 Å and all at 5.65 Å", "energy_meV_per_magnetic_atom": 4.5}]}, "ground_state": {"method": "r²SCAN", "program": "dft", "energy_above_hull_meV_per_atom": 0}, "notes_on_the_results": {"notes": ["By their coarse meshes of k-points, the list's energies can be several meV off.", "The magnetic order is undecided, since the lowest states are too close to rank with confidence. One of them has opposed spins and no net moment, and the values are for another.", "This is the lowest state found from seven collinear starts. The list's distances and energies, per Pu, are from rougher runs with fewer k-points, on the structure relaxed from parallel spins. With the two compared states relaxed and with the full k-points, the best other state lies 0.1 meV per Pu higher. The list leaves out the state without moments, which lies at +1592. In the list, the states at 0 and +4.5 are metals.", "The list's differences are far larger than the final runs', so its states probably have other fillings of the orbitals, and those differences aren't couplings of the spins."]}}